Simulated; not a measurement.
{"formula": "NaAsS2", "space_group": "P2_1/c", "property": "lattice thermal conductivity", "of": {"temperature_K": 300}, "method": {"name": "the phonons' Boltzmann equation with three-phonon, four-phonon and isotope scattering, and wave-like tunnelling between branches, on forces from r²SCAN", "program": "The DFT code, phono3py 4.13 and FourPhonon 1.3, with our own scripts for the force constants", "known_error": "In our test of r²SCAN near 300 K on 44 crystals that are bonded in three dimensions, it lay typically 13% above single crystals' measured values and 50% above polycrystals', and one in ten was off by a factor of 2."}, "notes": ["The conductivity is a mean over directions, for the perfect lattice as it is at 0 K, whether or not that survives to this temperature.", "The force constants were fitted to the forces in 86 randomly displaced supercells, with Born charges found by perturbation theory with r²SCAN.", "The strongest bonds set the cubic forces' share, which says little of a loosely held atom.", "The carriers' medians are weighted by the heat that each mode carries, and that of the free path needn't be the product of the other two. These medians follow whichever modes still carry the heat, so more scattering can raise them.", "The carriers' speed along a direction is only its part that way, and the figures that name no direction are of the mean.", "Branches are counted from the lowest at each wavevector.", "The phonons' mesh has 495 wavevectors, and a listed mode's share of the heat is that of all its equivalent wavevectors together. The modes nearest Γ also stand for the longer waves that the mesh misses, so their shares, and those of the lowest frequencies, depend on the mesh.", "Tunnelling between branches is in the conductivity, and is left out of the shares of the heat and of the medians.", "An element's sites are numbered in the order in which the structure lists them.", "Wavevectors q are in the reciprocal axes of the conventional cell.", "The remaining notes are on the crystal's structure and ground state.", "The gap in r²SCAN is typically 20 to 30% too narrow, by our tests."], "structure": {"cell": {"a": 5.855, "b": 11.526, "c": 5.608, "beta": 90.65}, "sites": [["Na", "4e", -0.0013, 0.1248, 0.2631], ["As", "4e", 0.4423, 0.1444, 0.7499], ["S", "4e", 0.0725, 0.1258, 0.7644], ["S", "4e", 0.4942, 0.6606, 0.1605]], "relaxed_in": "r²SCAN", "starting_structure": "a measured one from the Crystallography Open Database"}, "values": {"conductivity_W_per_m_K": 2.0, "conductivity_by_axis_W_per_m_K": {"a": 1.3, "b": 1.2, "c": 3.4}, "isotopically_pure_conductivity_W_per_m_K": 2.0, "conductivity_in_100_nm_grains_W_per_m_K": 1.6, "conductivity_by_axis_within_one_100_nm_grain_W_per_m_K": {"a": 1.1, "b": 0.91, "c": 2.8}, "frequency_below_which_heat_is_carried_in_100_nm_grains_cm-1": {"50%": 49, "90%": 157}, "percent_of_heat_by_the_lowest_three_branches_in_100_nm_grains": 51, "lattice_thermal_diffusivity_mm2_per_s": 1.2, "isochoric_heat_capacity_MJ_per_m3_K": 1.61, "heat_carriers": {"median_free_path_nm": 14, "median_speed_km_per_s": 1.8, "median_lifetime_ps": 6.4, "percent_of_heat_capacity_that_carries_half_the_heat": 2.2}, "heat_carriers_along_the_best_direction": {"median_speed_km_per_s": 1.7, "median_lifetime_ps": 6.2, "percent_of_heat_capacity_that_carries_half_the_heat": 1.5}, "heat_carriers_along_the_worst_direction": {"median_speed_km_per_s": 1.2, "median_lifetime_ps": 7.2, "percent_of_heat_capacity_that_carries_half_the_heat": 0.67}, "frequency_below_which_heat_is_carried_cm-1": {"50%": 43, "90%": 132}, "percent_of_heat_by_frequency_cm-1": {"0 to 50": 60, "50 to 100": 25, "100 to 150": 7, "150 to 200": 2, "200 to 250": 1, "250 to 300": 2, "over 300": 3}, "percent_of_heat_by_branch": {"1": 23, "2": 22, "3": 13, "4": 10, "5": 7, "6": 4, "7 to 48": 22}, "modes_that_carry_the_most_heat": [{"branch": 2, "at": "q = (0, 0, 1/11)", "equivalent_wavevectors": 2, "frequency_cm-1": 9, "speed_km_per_s": 1.8, "lifetime_ps": 200, "percent_of_heat": 2.7}, {"branch": 2, "at": "q = (0, 1/5, 0)", "equivalent_wavevectors": 2, "frequency_cm-1": 10, "speed_km_per_s": 1.7, "lifetime_ps": 170, "percent_of_heat": 2.4}, {"branch": 4, "at": "q = (0, 1/5, 1/11)", "equivalent_wavevectors": 4, "frequency_cm-1": 28, "speed_km_per_s": 3.7, "lifetime_ps": 20, "percent_of_heat": 2.2}, {"branch": 3, "at": "q = (1/9, 1/5, 1/11)", "equivalent_wavevectors": 4, "frequency_cm-1": 29, "speed_km_per_s": 3.2, "lifetime_ps": 19, "percent_of_heat": 1.4}, {"branch": 2, "at": "q = (1/9, 0, 0)", "equivalent_wavevectors": 2, "frequency_cm-1": 10, "speed_km_per_s": 1.8, "lifetime_ps": 72, "percent_of_heat": 1.1}, {"branch": 1, "at": "q = (0, 1/5, 1/11)", "equivalent_wavevectors": 4, "frequency_cm-1": 11, "speed_km_per_s": 1.6, "lifetime_ps": 50, "percent_of_heat": 1.0}, {"branch": 1, "at": "q = (0, 0, 1/11)", "equivalent_wavevectors": 2, "frequency_cm-1": 8, "speed_km_per_s": 1.8, "lifetime_ps": 76, "percent_of_heat": 1.0}, {"branch": 3, "at": "q = (0, 0, 1/11)", "equivalent_wavevectors": 2, "frequency_cm-1": 25, "speed_km_per_s": 4.5, "lifetime_ps": 12, "percent_of_heat": 1.0}], "heat_capacity_weighted_anharmonic_linewidth_percent_of_frequency": 3.2, "cubic_forces_at_classical_thermal_displacements_percent_of_harmonic": 20, "four_phonon_percent_of_heat_carrying_phonons_scattering": 11, "tunnelling_percent_of_conductivity": 9}, "ground_state": {"method": "r²SCAN", "program": "dft", "energy_above_hull_meV_per_atom": 0, "magnetic_order": "none"}, "notes_on_the_results": {"notes": ["The conductivity would be 13% higher without four-phonon scattering, and 2% lower in the relaxation-time approximation.", "Our own correction for the longest sound waves, which phono3py's mesh samples poorly, gives 8% of the conductivity.", "The grains' walls are taken to scatter every phonon. The conductivity in grains includes 0.18 W/(m K) of tunnelling, which was calculated again with the walls' scattering added to the modes' widths. The values by axis within one grain include tunnelling.", "Tunnelling isn't calculated again for the mean values without four-phonon scattering and with one isotope of each element, but is held at 0.18 W/(m K).", "By the fitted force constants, the lowest optical mode at Γ is 27 cm⁻¹, moving the atoms mostly along a, with 47% of its kinetic energy on As, 41% on S (23% on S2 and 18% on S1) and 11% on Na; and the lowest mode of the waves that double the cell, at q = (0, 1/2, 0), is 18 cm⁻¹, with 47% of its kinetic energy on As, 40% on S (22% on S2 and 18% on S1) and 13% on Na. Under 40 cm⁻¹ the fit can be off by tens of cm⁻¹, and can hide a weak instability. A mode can be low because its atoms are heavy, so these shares needn't show which atom is held most loosely.", "A separate calculation of its harmonic spectrum, by frozen waves, found no imaginary mode at its own wavevectors."]}, "run_times": {"this_property": ["Drawing of randomly displaced supercells: 1 s on 4 vCPUs (AMD EPYC).", "r²SCAN single point, 90 runs: from 8 s (48 atoms, 6 k-points) to 27 s (80 atoms, 2×2×2 k-mesh) on 16 vCPUs (AMD EPYC), summing to 22 min.", "r²SCAN DFPT permittivity and Born charges with their ground state (16 atoms, 48 k-points, further k-points of its own for the field's response): 90 s on 16 vCPUs (Intel Xeon).", "phono3py and FourPhonon, phonon Boltzmann transport with three-phonon scattering and randomly sampled four-phonon processes, after a fit of force constants to given forces (16 atoms, 495 three-phonon q-points): 5.4 min on 16 vCPUs (Intel Xeon).", "Together these used 7.6 vCPU-hours."]}}